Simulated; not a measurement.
{"material": "amorphous B₃₈C₃₁N₂₀H₁₁ at 3.148 g/cm³", "family": "covalent amorphous films", "design": {"base": "B", "second": "N", "second_percent": 20, "third": "H", "third_percent": 11, "fourth": "C", "fourth_percent": 31, "packing": 102}, "nominal_atomic_percent": {"B": 38.0, "C": 31.0, "H": 11.0, "N": 20.0}, "method": "One cell of this glass, which learned potentials quenched from the melt and DFT then relaxed. One cell's values scatter about the glass's. Springs hindered gas molecules from forming while it was hot, and where there is Si they also hinder any O from bonding to C or H. The density is an input. So fast a quench leaves far more dangling bonds than a real film has, and the composition may really crystallise or unmix. VASP then calculated the cells in r²SCAN+rVV10 at one k-point, without spin. A cell counts as relaxed if no force is over 0.15 eV/Å. A learned potential proposes how the ions follow a strain or a field, and directions in which it slides are pinned. That can leave one cell's modulus a fifth too high. The moduli are Voigt's averages, an upper bound. Neighbours are counted within 0.4 Å of the sum of their covalent radii but not across four-membered rings, and their means are over the atoms other than hydrogen. The mean bond length averages each kind of bond's median, and leaves out bonds to hydrogen. The formation energy is from the elements' crystals and molecules, whose runs had their own cutoff and k-meshes, with no correction. The electrons' responses are plain r²SCAN's. The spectrum is of independent electrons on a finer mesh, with the empty bands raised by HSE06's shift. The index is at 633 nm, from ε∞ in a finite field, with that spectrum's dispersion. A defect's absorption can pull a cell's index below √ε∞.", "check_against_measurements": {"summary": "Against measurements on deposited films, at their measured densities, this method's mean error, and its root-mean-square error in a change, were: Young's modulus 15% high and 31% (9 cases, and 4 with no value); index 31% high and 76% (10 cases, and 7 with no value); dielectric constant κ 4% low and 23% (13 cases, and 1 with no value). Over amorphous materials of all sorts, they were 1% high and 2% for 50 bond lengths, and 1% high and 13% for 53 coordination numbers. The index did no better than predicting no change. No formation energy or thermal conductivity was compared.", "properties": {"Young's modulus": {"bar": "missed, with an error in a change of 31%, against a bar of 22% and 143% for predicting no change", "least_change_taken_as_resolved": "37%"}, "dielectric constant κ": {"bar": "missed, with an error in a change of 23%, against a bar of 15% and 40% for predicting no change", "least_change_taken_as_resolved": "27%"}, "mean bond length": {"bar": "missed, with an error in a change of 2.7% among films, against a bar of 2% and 22% for predicting no change", "least_change_taken_as_resolved": "4%"}, "mean coordination number": {"bar": "missed, with an error in a change of 13% (15% among films), against a bar of 10% and 69% for predicting no change", "least_change_taken_as_resolved": "17%"}}, "failed": {"refractive index": "an error in a change of 76%, against a bar of 3.5% and 18% for predicting no change"}}, "atoms_in_the_cell": {"B": 42, "C": 34, "H": 12, "N": 22}, "density_g_per_cm3": 3.148, "youngs_modulus_gpa": 530.703, "mean_coordination": 4.061, "mean_bond_length_angstrom": 1.558, "formation_energy_ev_per_atom": 0.048, "pressure_gpa": 39.688, "bulk_modulus_gpa": 381.817, "shear_modulus_gpa": 209.211, "failures": [], "structure_from_the_learned_potential": {"cubic_cell_side_angstrom": 8.545, "positions_angstrom": {"B": [[2.562, 3.678, 5.818], [8.435, 7.101, 0.773], [2.376, 4.334, 3.476], [8.203, 5.834, 5.133], [5.777, 3.865, 2.328], [4.28, 6.83, 3.155], [3.675, 5.182, 1.672], [0.434, 8.499, 8.048], [5.742, 7.647, 1.01], [4.86, 0.546, 7.753], [4.043, 1.143, 5.395], [3.246, 7.429, 5.59], [4.443, 5.27, 6.035], [0.689, 3.585, 5.175], [3.008, 2.9, 1.849], [0.325, 3.988, 7.318], [4.77, 2.44, 6.644], [4.845, 1.983, 0.655], [0.336, 1.626, 6.529], [4.098, 2.95, 4.125], [2.51, 6.068, 0.879], [6.719, 6.193, 2.711], [5.705, 6.856, 5.174], [4.12, 7.042, 7.774], [1.192, 1.084, 2.476], [3.398, 0.195, 1.35], [3.17, 3.567, 7.979], [1.277, 4.743, 1.11], [0.435, 3.28, 2.64], [2.605, 0.689, 7.271], [6.635, 0.179, 7.306], [7.257, 0.24, 2.36], [0.659, 5.914, 2.802], [6.18, 0.752, 5.2], [7.146, 1.29, 0.114], [6.688, 4.067, 5.909], [2.197, 8.035, 3.668], [2.122, 2.197, 0.503], [5.08, 5.213, 0.83], [8.182, 1.433, 4.263], [4.659, 5.086, 4.248], [6.424, 5.943, 7.817]], "C": [[7.975, 1.018, 7.518], [3.809, 2.711, 5.559], [6.476, 5.027, 1.671], [5.375, 4.106, 8.154], [2.706, 4.093, 0.827], [1.847, 0.672, 4.735], [6.652, 1.81, 4.221], [6.689, 3.621, 8.426], [5.908, 2.441, 1.761], [4.597, 7.926, 2.014], [2.854, 2.842, 3.321], [0.097, 4.251, 0.325], [6.143, 1.332, 2.795], [7.249, 6.916, 5.707], [1.817, 1.871, 3.769], [8.368, 3.034, 1.249], [4.994, 0.437, 2.949], [0.529, 0.696, 5.366], [8.156, 4.425, 5.975], [7.27, 4.906, 0.364], [4.315, 0.368, 4.092], [5.872, 0.509, 0.238], [7.121, 7.158, 7.134], [6.782, 7.978, 4.909], [6.428, 3.275, 4.523], [5.277, 3.774, 3.763], [2.277, 5.722, 7.065], [1.22, 2.891, 6.699], [0.943, 2.136, 1.431], [7.159, 7.431, 1.673], [2.225, 2.189, 7.567], [5.404, 1.078, 6.442], [1.278, 5.998, 5.004], [7.051, 2.583, 0.87]], "H": [[1.589, 8.449, 7.672], [0.506, 6.52, 7.341], [2.48, 6.168, 3.425], [1.296, 5.259, 7.356], [0.549, 8.46, 0.732], [0.2, 8.139, 3.461], [1.661, 7.749, 1.733], [7.113, 3.241, 7.495], [7.021, 7.836, 3.885], [7.718, 4.756, 3.392], [0.246, 8.248, 5.628], [7.306, 3.666, 4.015]], "N": [[3.148, 4.599, 6.802], [0.534, 2.631, 4.006], [1.192, 4.519, 2.588], [8.422, 7.146, 7.804], [2.856, 0.352, 5.857], [2.803, 6.415, 8.102], [1.026, 6.313, 1.348], [3.469, 1.683, 1.147], [1.51, 6.676, 3.758], [5.52, 6.302, 3.799], [2.142, 8.502, 2.2], [5.696, 4.809, 6.839], [4.547, 2.978, 8.012], [8.478, 0.492, 3.078], [4.472, 6.843, 6.225], [5.272, 6.54, 0.065], [3.61, 8.507, 8.122], [3.501, 5.352, 3.175], [3.561, 7.697, 4.134], [7.911, 5.738, 3.559], [2.054, 6.591, 5.983], [1.803, 4.543, 4.81]]}}, "structure_relaxed_by_dft": {"cubic_cell_side_angstrom": 8.545, "positions_angstrom": {"B": [[2.549, 3.672, 5.853], [8.162, 6.671, 0.749], [2.375, 4.326, 3.499], [8.251, 5.853, 5.161], [5.795, 3.811, 2.382], [4.236, 6.791, 3.154], [3.614, 5.292, 1.671], [0.487, 0.015, 8.039], [5.718, 7.652, 0.995], [4.859, 0.528, 7.774], [4.053, 1.174, 5.412], [3.214, 7.442, 5.584], [4.41, 5.253, 6.04], [0.683, 3.599, 5.19], [3.172, 2.875, 1.882], [0.333, 3.98, 7.343], [4.84, 2.454, 6.625], [4.884, 1.972, 0.645], [0.376, 1.657, 6.511], [4.08, 2.939, 4.132], [2.417, 6.176, 0.911], [6.68, 6.185, 2.774], [5.534, 6.954, 5.13], [4.076, 7.045, 7.796], [1.179, 1.053, 2.441], [3.401, 0.168, 1.322], [3.234, 3.521, 7.947], [1.377, 4.665, 1.143], [0.311, 3.373, 2.737], [2.575, 0.696, 7.27], [6.653, 0.243, 7.268], [7.266, 0.188, 2.319], [0.641, 5.903, 2.808], [5.906, 0.627, 5.084], [7.158, 1.346, 0.085], [6.684, 4.033, 5.912], [2.203, 8.04, 3.657], [2.198, 2.263, 0.534], [5.049, 5.226, 0.829], [8.161, 1.386, 4.264], [4.629, 5.054, 4.281], [6.367, 6.01, 7.732]], "C": [[7.985, 1.056, 7.486], [3.82, 2.723, 5.571], [6.427, 5.027, 1.737], [5.408, 4.137, 8.169], [2.755, 3.95, 0.83], [1.849, 0.68, 4.698], [6.618, 1.726, 4.221], [6.747, 3.712, 8.46], [5.924, 2.436, 1.76], [4.585, 7.896, 2.021], [2.856, 2.851, 3.317], [0.171, 4.212, 0.339], [6.155, 1.306, 2.763], [7.457, 7.057, 5.743], [1.788, 1.901, 3.698], [8.448, 2.97, 1.225], [4.993, 0.421, 2.916], [0.542, 0.716, 5.357], [8.142, 4.433, 5.988], [7.351, 4.99, 0.469], [4.396, 0.342, 4.117], [5.9, 0.518, 0.242], [7.154, 7.246, 7.136], [6.768, 7.898, 4.921], [6.4, 3.199, 4.565], [5.269, 3.747, 3.79], [2.251, 5.735, 7.085], [1.242, 2.919, 6.715], [0.951, 2.015, 1.305], [7.102, 7.373, 1.701], [2.277, 2.201, 7.566], [5.408, 1.054, 6.46], [1.296, 5.992, 5.008], [7.058, 2.607, 0.862]], "H": [[1.528, 8.427, 7.346], [0.493, 6.582, 7.396], [2.442, 6.166, 3.437], [1.287, 5.286, 7.339], [0.868, 0.181, 0.578], [0.2, 8.11, 3.426], [1.587, 7.759, 1.714], [7.18, 3.335, 7.528], [6.993, 7.755, 3.89], [7.658, 4.751, 3.54], [0.301, 8.253, 5.643], [7.29, 3.597, 4.062]], "N": [[3.162, 4.622, 6.815], [0.482, 2.64, 4.011], [1.172, 4.488, 2.61], [8.408, 7.189, 7.898], [2.872, 0.391, 5.84], [2.762, 6.432, 8.131], [0.946, 6.303, 1.353], [3.521, 1.659, 1.169], [1.498, 6.673, 3.75], [5.493, 6.295, 3.843], [2.138, 8.481, 2.182], [5.71, 4.843, 6.833], [4.634, 2.973, 7.999], [8.471, 0.469, 3.057], [4.453, 6.852, 6.22], [5.264, 6.546, 0.037], [3.589, 8.519, 8.149], [3.496, 5.342, 3.19], [3.553, 7.685, 4.131], [7.893, 5.735, 3.612], [2.053, 6.604, 5.983], [1.798, 4.542, 4.828]]}}, "run_times": ["melt and quenches on learned NEPs in LAMMPS, and an anneal on PET-MAD-S 1.6, 6 runs (107 to 110 atoms): 6,387 to 8,239 s each on 4 vCPUs (AMD EPYC).", "r²SCAN+rVV10 relaxation in VASP, 6 runs (107 to 110 atoms): 524 to 1,245 s each on 16 vCPUs (AMD EPYC, Intel Xeon).", "r²SCAN response to a field in VASP, 4 runs (107 to 110 atoms): 236 to 665 s each on 16 vCPUs (AMD EPYC, Intel Xeon).", "r²SCAN+rVV10 force constants in VASP, 3 runs (110 atoms): 375 to 465 s each on 16 vCPUs (AMD EPYC).", "r²SCAN+rVV10 elastic constants in VASP, 5 runs (107 to 110 atoms): 703 to 1,272 s each on 16 vCPUs (AMD EPYC).", "HSE06 levels in VASP, 4 runs (107 to 110 atoms): 36 to 75 s each on 16 vCPUs (AMD EPYC, Intel Xeon).", "r²SCAN optical spectrum in VASP, 4 runs (107 to 110 atoms): 146 to 237 s each on 16 vCPUs (AMD EPYC, Intel Xeon).", "r²SCAN+rVV10 force constants in VASP, with no result: 232 s on 16 vCPUs (Intel Xeon).", "r²SCAN+rVV10 elastic constants in VASP, with no result: 383 s on 16 vCPUs (AMD EPYC)."]}